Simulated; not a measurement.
{"formula": "Cs2GeI2Br2", "space_group": "I4/mmm", "property": "refractive index and optical absorption", "method": {"name": "r²SCAN+rVV10 by independent particles, moved to HSE06's gap, without excitons, local fields, phonons or spin–orbit coupling", "program": "dft", "known_error": "In our tests on 54 crystals with direct gaps over 1.2 eV, it missed the refractive index measured below the gap by 3% on average, while Abbe numbers were about a quarter too high, and absorption near the edge was often only half the measured."}, "notes": ["If p, d or f levels of I form a band edge, spin–orbit coupling mixes them, which can shrink the spread between polarisations.", "The onsets share the error of HSE06's gap. In our tests on 31 oxides and halides of Zn, Cd, Ga, In, Ge, Sn or Sb, HSE06's gap was nearly always narrower than the measured one, by 0.55 eV on average.", "If this is a halide perovskite, its gap with the coupling is far too narrow: in our tests by 0.5 eV with germanium, and in static cubic cells by 1.1 to 2.1 with tin and 1.5 with lead.", "Coordinates of k are in the reciprocal axes of the conventional cell.", "The remaining notes are on the crystal's structure and ground state.", "The gap of a halide in r²SCAN+rVV10 is typically 25 to 35% too narrow, by our tests."], "caution": "Some of these results are doubtful; see the notes after them.", "values": {"refractive_index_at_long_wavelengths": 2.22, "electronic_permittivity": 4.92, "refractive_index_at_589_nm": 2.4, "refractive_index_at_589_nm_by_polarisation": {"across c": 2.48, "along c": 2.28}, "birefringence_at_long_wavelengths": 0.13, "birefringence_at_589_nm": 0.206, "abbe_number": null, "onset_of_direct_absorption_at_1_per_μm_eV": 1.76, "onset_above_band_gap_eV": 0.0, "onset_of_direct_absorption_at_10_per_μm_eV": 2.36, "direct_absorption_at_589_nm_per_μm": 9.2, "efficiency_of_an_ideal_solar_cell_0.5_μm_thick_by_direct_absorption_percent": 27.8}, "structure": {"cell": {"a": 5.533, "c": 18.696}, "sites": [["Cs", "4e", 0, 0, 0.3657], ["Ge", "2a", 0, 0, 0], ["I", "4e", 0, 0, 0.1613], ["Br", "4c", 0, 0.5, 0]], "relaxed_in": "r²SCAN+rVV10", "starting_structure": "a calculated one from the Open Quantum Materials Database"}, "ground_state": {"method": "r²SCAN+rVV10", "program": "dft", "energy_above_hull_meV_per_atom": 0, "magnetic_order": "none"}, "notes_on_the_results": {"notes": ["Every transition is moved up by 0.38 eV, which makes the least direct gap 1.76 eV, as in HSE06. That is also its band gap.", "The transition across r²SCAN+rVV10's least direct gap, at the zone-boundary point k = (0.5, 0.5, 0), is allowed: its Kane energy 2|p|²/m is 3.52 eV, as a mean over polarisations (5.3 across c and 0.00 along c). Another strong transition lies only 0.09 eV higher, and isn't counted.", "Some polarisation reaches 1 per μm at 1.76 eV, and at 3.00 eV all of them do, a spread of 1.25 eV. By axis, it is first reached at 1.76 eV across c and 3.00 eV along c.", "Up to 9 eV, the mean ε₂, smoothed by 0.1 eV, has peaks of 3.0 at 3.0 eV, 6.2 at 4.5 eV, 3.9 at 6.9 eV and 4.3 at 8.0 eV.", "Light of 589 nm lies above the direct gap, so the index there is the real part of a complex one, which we haven't tested and which can change fast with the wavelength. The mean index doesn't rise from 656 nm to 486, where it is 2.60 and 2.35, so it has no Abbe number.", "Sunlight (AM1.5G) offers 20.9 mA/cm² above the band gap of 1.76 eV, of which a film 500 nm thick on a mirror, with no reflection at its front, absorbs 20.7. With only the radiative loss of a perfect absorber with that gap, a film's efficiency would be 27.8%.", "Spin–orbit coupling, which is left out, narrows the least direct gap by 0.09 eV, and may move the onsets by as much."]}, "run_times": {"this_property": ["HSE06 single point with band energies (7 atoms, 75 k-points, bands at 2 k-points): 10 s on 16 vCPUs (AMD EPYC).", "r²SCAN+rVV10 single point with independent-particle optics (7 atoms, 75 k-points, 88 bands, k·p interpolation between the k-points): 27 s on 4 vCPUs (AMD EPYC).", "r²SCAN+rVV10 single point with independent-particle optics (7 atoms, 75 k-points, 1 k-point for the optics, 14 empty bands): 15 s on 4 vCPUs (AMD EPYC).", "Together these used 5.5 vCPU-minutes."]}}